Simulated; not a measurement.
{"formula": "TiO2", "space_group": "I4_1/amd", "property": "relaxed structure and ground state", "method": {"name": "BLYP", "program": "dft", "in_general": "The crystal is relaxed with density functional theory in a plane-wave PAW code, using BLYP, a GGA functional, with spin. DFT starts from a learned potential's guess (PET-MAD or PET-OMat) where that lies near the starting structure, and from the starting structure too where the guess goes far. A few collinear magnetic orders are tried wherever a moment survives, and the relaxation keeps the starting symmetry unless such an order lowers it. All this is at 0 K, for perfectly ordered crystals, without zero-point energy, spin–orbit coupling, a Hubbard U or long-range dispersion forces."}, "structure": {"origin_choice": 2, "cell": {"a": 3.819, "c": 9.84}, "sites": [["Ti", "4a", 0, 0.75, 0.125], ["O", "8e", 0, 0.25, 0.0805]], "relaxed_in": "BLYP", "starting_structure": "a measured one from the Crystallography Open Database", "before_relaxation": {"space_group": "I4_1/amd", "origin_choice": 2, "cell": {"a": 3.785, "c": 9.52}, "sites": [["Ti", "4a", 0, 0.75, 0.125], ["O", "8e", 0, 0.25, 0.0852]]}}, "values": {"volume_Å3_per_atom": 11.96, "density_g_per_cm3": 3.7, "formation_energy_eV_per_atom": -3.192, "band_gap_eV": 2.1, "least_direct_gap_eV": 2.38, "magnetic_order": "none"}, "measured": ["Measured at 298 K: a = 3.785 Å and c = 9.520 Å (Rezaee et al., CrystEngComm, 2011; COD 7206075). The relaxed volume is 5.2% larger. In the measured cell, the relaxed fractional coordinates put every atom within 0.05 Å of its measured place."], "notes_on_the_results": {"notes": ["Relaxed TiO₂: space group I4_1/amd, 6 atoms in the primitive cell, 11.96 Å³ per atom, 3.70 g/cm³", "Neighbours: Ti has 6 O (4 at 1.96 and 2 at 2.02 Å). O has 3 Ti (2 at 1.96 and 1 at 2.02 Å). The shortest Ti–Ti distance is 3.11 Å.", "Formation energy: −3.192 eV per atom, from hcp Ti (space group P6_3/mmc) and O₂ molecules.", "Magnetism: no moments survive from a start with parallel spins.", "Band gap (BLYP): 2.10 eV, indirect, from a point near k = (0.43, 0.43, 0) to Γ. The least direct gap is 2.38 eV, at a point near k = (0, 0, 0.56). Here k is in the reciprocal axes of the conventional cell."]}, "run_times": {"this_calculation": ["BLYP single point, 2 runs (6 atoms): 3 s (147 k-points, spin-polarised) and 4 s (512 k-points) on 4 vCPUs (AMD EPYC).", "BLYP relaxation (6 atoms, 147 k-points, 7 steps): 4 s on 4 vCPUs (AMD EPYC).", "BLYP single point with band energies, 2 runs (6 atoms, 147 k-points): 3 s (bands at 16 k-points) and 4 s (bands at 100 k-points) on 4 vCPUs (AMD EPYC).", "Together these used 72 vCPU-seconds."]}}